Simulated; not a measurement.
{"formula": "TaV5Mo4", "space_group": "P4/mmm", "property": "Bader charges", "method": {"name": "r²SCAN, with Bader's analysis of the density", "program": "our DFT code", "known_error": "In our tests on over 100 crystals, our DFT code's and VASP's mean charges of an element differed by 0.01 e in the median, and by about 0.3 e at most, in perchlorates, where our DFT code's match a calculation with all the electrons."}, "notes": ["Sites are numbered by element in the order of the structure's list, and are given only where an element's atoms differ by 0.05 e or more.", "A Bader charge is not an oxidation state: in a salt it's usually smaller, and in an alloy it also counts how the atoms share the space.", "Our own script averages the atoms' charges, and gives any maximum of the density on a bond between two like atoms of a non-metal or metalloid to those atoms.", "Electrons between the atoms, as in an electride, count as an atom's unless the density has a maximum there.", "The values leave out spin–orbit coupling."], "structure": {"cell": {"a": 3.069, "c": 15.456}, "sites": [["Ta", "1a", 0, 0, 0], ["V", "1d", 0.5, 0.5, 0.5], ["V", "2h", 0.5, 0.5, 0.1083], ["V", "2h", 0.5, 0.5, 0.3033], ["Mo", "2g", 0, 0, 0.203], ["Mo", "2g", 0, 0, 0.4014]], "relaxed_in": "r²SCAN", "starting_structure": "a calculated one from the Alexandria database"}, "values": {"mean_charges_e": {"Ta": -0.19, "V": 0.57, "Mo": -0.66}, "charges_of_unlike_sites_e": {"V1": 0.64, "V2": 0.46, "V3": 0.64}, "mean_basin_volumes_Å3": {"Ta": 18.4, "V": 11.1, "Mo": 17.9}}, "ground_state": {"method": "r²SCAN", "program": "our DFT code", "energy_above_hull_meV_per_atom": 43, "magnetic_order": "none"}, "run_times": {"this_property": ["Our DFT code, r²SCAN single point with Bader charges (10 atoms, 576 k-points): 30 s on 4 vCPUs (AMD EPYC)."]}}